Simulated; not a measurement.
{"formula": "Ba2VN3", "space_group": "Cmce", "property": "relaxed structure and formation energy", "method": {"name": "r²SCAN", "program": "dft", "known_error": "On compounds other than oxides and halides in our tests, it missed measured formation enthalpies by 0.06 eV per atom and volumes by 1.6% on average. Its competing phases and elements may have used any of our builds. Put on one zero, their energies agreed within 0.13 meV per atom in nine of ten, but about one magnetic run in fifty ended in another state."}, "notes": ["A learned potential took the relaxation's first steps, and DFT finished it. No distortion of lower symmetry was looked for, except any that an order of spins or orbitals brings, so the crystal may be unstable against one.", "The hull is built from a list of measured and predicted phases of these elements, in the same method. Most of those were relaxed by a learned potential and then loosely by DFT, which in a few left the potential's cell as it was.", "In our tests the cohesive energies of 22 transition metals missed by 0.4 eV per atom on average, and a compound carries its elements' errors in proportion.", "A label such as Ba1 counts that element's sites, in the structure's order.", "The formation energy is relative to bcc Ba, bcc V and N₂ molecules.", "The gap in r²SCAN is typically 20 to 30% too narrow, by our tests."], "caution": "Some of these results are doubtful; see the notes after them.", "values": {"formation_energy_eV_per_atom": -1.299, "energy_above_hull_meV_per_atom": 0, "cohesive_energy_eV_per_atom": 5.15, "band_gap_eV": 1.78, "gap_is_direct": true, "least_direct_gap_eV": 1.78, "density_g_per_cm3": 5.51, "volume_Å3_per_atom": 18.45, "magnetic_order": "none", "dimensions_of_bonding": 3, "is_polar": false, "nearest_neighbours_Å": {"V–N": 1.76, "Ba–N": 2.8}, "neighbours": {"Ba1": "7 N at 2.82 to 3.25 Å [2 more N at 3.80 Å]", "Ba2": "7 N at 2.80 to 2.97 Å", "V": "4 N (1 at 1.76, 1 at 1.78 and 2 at 1.86 Å) [VN₄ tetrahedron, angles 105 to 111°]", "N1": "2 V at 1.86 Å (157° apart) and 4 Ba (2 at 2.84 and 2 at 3.25 Å)", "N2": "1 V at 1.78 Å and 5 Ba at 2.80 to 2.98 Å", "N3": "1 V at 1.76 Å and 5 Ba at 2.82 to 2.97 Å"}, "shortest_distances_of_other_pairs_Å": {"Ba–V": 3.27, "Ba–Ba": 3.62, "V–V": 3.64}, "lowest_mixture_of_other_formulas": [{"formula": "BaVN2", "space_group": "Cmce", "share_of_atoms": 0.5, "formation_energy_eV_per_atom": -1.288, "structure_is_from": "the Materials Project"}, {"formula": "Ba4VN4", "space_group": "P-1", "share_of_atoms": 0.375, "formation_energy_eV_per_atom": -1.036, "structure_is_from": "the Materials Project"}, {"formula": "BaN2", "space_group": "C2/c", "share_of_atoms": 0.125, "formation_energy_eV_per_atom": -0.68, "structure_is_from": "the Materials Project"}], "energy_above_that_mixture_meV_per_atom": -181}, "structure": {"cell": {"a": 5.885, "b": 11.576, "c": 12.998}, "sites": [["Ba", "8f", 0, 0.0558, 0.1456], ["Ba", "8f", 0, 0.1411, 0.5775], ["V", "8f", 0, 0.245, 0.3321], ["N", "8e", 0.25, 0.277, 0.25], ["N", "8f", 0, 0.0961, 0.3658], ["N", "8f", 0, 0.1665, 0.9426]], "relaxed_in": "r²SCAN", "before_relaxation": {"source": "a calculated one from the Materials Project", "space_group": "Cmce", "cell": {"a": 5.911, "b": 11.669, "c": 13.058}, "sites": [["Ba", "8f", 0, 0.0561, 0.1452], ["Ba", "8f", 0, 0.1413, 0.5783], ["V", "8f", 0, 0.2438, 0.3322], ["N", "8e", 0.25, 0.2746, 0.25], ["N", "8f", 0, 0.0953, 0.3662], ["N", "8f", 0, 0.1671, 0.9423]]}}, "notes_on_the_results": {"notes": ["Through its 7 N, Ba1 shares faces with 3 Ba and 1 V, edges with 5 Ba and 2 V, and corners with 7 Ba and 2 V. Through its 7 N, Ba2 shares a face with 1 Ba, edges with 7 Ba and 4 V, and corners with 9 Ba and 1 V. Through its 4 N, V shares a face with 1 Ba, edges with 6 Ba, and corners with 3 Ba and 2 V (V–N–V 157°).", "Learned potentials relaxed some other structures of this formula and put them higher, and DFT didn't calculate them, so one may still be lower. The nearest is in space group Cmcm, and is estimated to lie about 55 meV per atom higher.", "The relaxed crystal is itself among the listed phases, one from the Materials Project, and the Materials Project or the COD lists a sample in its space group.", "No moments survive from a start with parallel spins.", "The band gap is direct, at Γ."]}, "run_times": {"relaxation_and_ground_state": ["The learned potential PET-OMat, first guess at the structure, which DFT may not use (24 atoms): 10 s on 4 vCPUs (AMD EPYC).", "r²SCAN single point, 2 runs (24 atoms): 28 s (24 k-points, spin-polarised) and 80 s (120 k-points) on 4 vCPUs (AMD EPYC).", "r²SCAN relaxation (24 atoms, 24 k-points, 5 steps): 46 s on 4 vCPUs (Intel Xeon Platinum 8375C).", "r²SCAN single point with band energies, 2 runs (24 atoms, 24 k-points): 22 s (bands at 4 k-points) and 38 s (bands at 50 k-points) on 4 vCPUs (Intel Xeon).", "Together these used 15 vCPU-minutes."]}}